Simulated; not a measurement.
{"material": "V on ZnTe(110)", "family": "semiconductors under one contact", "design": {"semiconductor": "ZnTe", "face": "(110)", "contact": "V"}, "name": "V on ZnTe(110)", "semiconductor": "ZnTe", "semiconductor_face": "(110)", "contact": "V", "contact_structure": "bcc", "contact_space_group": "Im-3m", "spin": "none, so any magnetic order is left out", "terminating_element": null, "segregated_element": null, "method": "Periodic cells of alternating semiconductor and contact, each with two interfaces and its own orientation of the contact, which takes the strain. The learned potential PET-MAD chose each cell's endings and arrangement. Our DFT code then relaxed all but the semiconductor's middle in r²SCAN (PAW, 480 eV). A barrier joins r²SCAN's Fermi level to the bulk's HSE06 band edges through the electrostatic potential in that middle, with spin–orbit coupling in the valence edge. It and the interface energy are means of the cell's two interfaces. The interface energy is against the bulk semiconductor and the strained contact, whose strain energy is the learned potential's, at the chemical potentials given, which are in the middle of any range that is left free, and against the pure element for any added atoms. That with no reservoir has each cell at the potentials that favour it least, of those that the two crystals allow. A relaxation has settled once its forces are under 0.12 eV/Å and the next step promises under 0.03 eV, or once they are under 0.35 eV/Å and two steps have gained under 0.03 eV.", "check_against_measurements": {"summary": "The calculated electron barriers were compared with 84 published values, for cleanly laid metals and a few silicides on 16 semiconductors, and their difference between two semiconductors under one contact was 0.42 eV off (root mean square), or 0.38 eV without two partly finished cases. Diamond, SiC, GaN and ZnO were then set aside, as their barriers had been 0.6 to 1.2 eV off in separate checks of changing the contact, and on the other eleven it was 0.30 eV off, against 0.58 eV for predicting none, with barriers that were 0.16 eV too low on average, and nearly 0.4 eV on ZnS, ZnTe and CdTe. The difference between two contacts on one III–V crystal was worse than predicting none, and so was that between two nitrides or other such compounds on Si or Ge. On Ge, counting a later comparison, six of the seven contacts that were calculated under 0.35 eV measure 0.49 to 0.60. The ordered alloys, InAs, GaSb, AlSb, AlP, BP, BAs, BeTe, CdSe, the polar faces of CdS, compound contacts on any of these but Si and Ge, hole barriers, interface energies and the effect of changing the face are unchecked.", "properties": {"electron barrier": {"bar": "missed, with an error in a change of 0.42 eV, against a bar of 0.40 and 1.50 for predicting no change, once two partly finished cases are counted", "least_change_taken_as_resolved": "0.45 eV"}}, "failed": {"a barrier's change between two contacts on one III–V crystal": "an error in a change of 0.22 eV, against a bar of 0.40 and 0.17 for predicting no change", "a barrier's change between two nitrides or other such compounds on Si or Ge": "an error in a change of 0.36 eV, against a bar of 0.40 and 0.26 for predicting no change"}}, "notes": ["every interface is clean and at 0 K; the search lets the outer 3 to 4 Å of each crystal mix, which for a reactive metal can take up most or all of the contact, as that may be only 11 Å thick", "the search is short and can miss the lowest arrangement, and the barriers have no image lowering or band bending", "the k-mesh is shifted to leave out the zone's centre, so states at a band's very edge aren't sampled; a negative barrier means that the Fermi level lies in the band, and its size is rough", "VASP supplied the band edges' small steps from the k-mesh to the true extrema, and the spin–orbit shift"], "caution": "Some of these results are doubtful; see the notes after them.", "electron_barrier_eV": 0.79, "hole_barrier_eV": 1.16, "hse06_band_gap_eV": 1.96, "interface_energy_J_per_m2": 0.97, "interface_energy_with_no_reservoir_J_per_m2": 1.27, "values_are": "means over the cells", "cells_without_a_result": 0, "barrier_standard_error_eV": 0.1, "barrier_standard_error_is": "from these cells' scatter", "chemical_potentials_against_the_elements_eV": {"Zn": -0.57, "Te": -0.57, "V": 0.0}, "cells": [{"contact_face": "(110)", "contact_strains_percent": [2.5, 2.5], "area_angstrom2": 52.9, "formula": "Te26V54Zn24", "electron_barrier_eV": 1.03, "hole_barrier_eV": 0.93, "interface_energy_J_per_m2": 0.96, "k_mesh": [4, 4, 1], "largest_force_eV_per_angstrom": 0.046, "relaxation_settled": true, "thickest_mixed_layer_angstrom": 0.1, "contact_atoms": 54, "contact_atoms_over_3.6_angstrom_from_the_semiconductors": 32, "structure_from_the_learned_potential": {"lattice_angstrom": [[4.324, 6.115, 0.0], [-4.324, 6.115, 0.0], [-0.991, -4.55, 41.213]], "species": ["V", "V", "V", "V", "V", "V", "V", "V", "V", "V", "V", "V", "Zn", "V", "V", "V", "Te", "Te", "Zn", "Te", "Te", "Te", "Zn", "Zn", "Te", "Zn", "Zn", "Te", "Te", "Te", "Zn", "Zn", "Te", "Te", "Zn", "Zn", "Te", "Te", "Zn", "Zn", "Te", "Te", "Zn", "Zn", "Te", "Te", "Zn", "Zn", "Te", "Te", "Zn", "Zn", "Te", "Zn", "Zn", "Te", "Zn", "Zn", "Te", "Te", "Te", "Zn", "Te", "Te", "V", "V", "V", "Zn", "V", "V", "V", "V", "V", "V", "V", "V", "V", "V", "V", "V", "V", "V", "V", "V", "V", "V", "V", "V", "V", "V", "V", "V", "V", "V", "V", "V", "V", "V", "V", "V", "V", "V", "V", "V"], "cartesian_positions_angstrom": [[-1.679, 5.358, -16.533], [0.508, 6.9, -16.487], [0.512, 3.803, -16.483], [2.68, 5.345, -16.476], [0.483, 0.846, -16.462], [2.658, 8.444, -16.463], [0.48, 9.852, -16.459], [-1.668, 8.374, -16.442], [0.508, 5.35, -14.596], [-1.612, 3.951, -14.512], [2.634, 6.99, -14.484], [-1.615, 6.755, -14.489], [0.448, 11.465, -14.447], [2.619, 3.715, -14.43], [0.495, 8.391, -14.343], [0.506, 2.312, -14.334], [2.134, 5.397, -12.467], [2.572, 8.637, -12.328], [-0.802, 5.331, -12.288], [-1.748, 8.143, -12.259], [0.075, 10.836, -9.803], [-0.057, 4.646, -9.716], [2.255, 3.252, -9.632], [-2.212, 3.208, -9.444], [-2.182, 7.683, -7.603], [0.033, 12.182, -7.577], [-0.034, 6.16, -7.53], [2.176, 7.584, -7.538], [0.0, 10.701, -5.405], [0.0, 4.586, -5.405], [2.162, 3.057, -5.405], [-2.162, 3.057, -5.405], [-2.162, 7.643, -3.243], [2.162, 7.643, -3.243], [-4.324, 6.115, -3.243], [0.0, 6.115, -3.243], [0.0, 10.701, -1.081], [0.0, 4.586, -1.081], [-2.162, 9.172, -1.081], [-2.162, 3.057, -1.081], [-2.162, 7.643, 1.081], [2.162, 7.643, 1.081], [-4.324, 6.115, 1.081], [0.0, 6.115, 1.081], [0.0, 10.701, 3.243], [0.0, 4.586, 3.243], [-2.162, 9.172, 3.243], [-2.162, 3.057, 3.243], [-2.162, 7.643, 5.405], [2.162, 7.643, 5.405], [-4.324, 6.115, 5.405], [0.0, 6.115, 5.405], [-0.013, 10.64, 7.537], [-2.125, 3.1, 7.533], [-2.192, 9.125, 7.576], [0.02, 4.624, 7.602], [0.055, 0.146, 9.449], [-0.083, 6.309, 9.633], [2.226, 7.701, 9.721], [-2.231, 7.774, 9.797], [-0.399, 5.097, 12.263], [-1.358, 2.289, 12.294], [3.926, 5.596, 12.332], [0.021, 8.471, 12.466], [1.671, 5.382, 14.341], [-2.642, 5.349, 14.35], [-0.45, 6.788, 14.433], [-2.605, 8.429, 14.448], [-0.46, 10.061, 14.486], [-0.545, 3.714, 14.494], [-0.545, 0.908, 14.516], [1.654, 8.422, 14.596], [-0.494, 5.341, 16.452], [-0.494, 11.521, 16.473], [1.683, 3.927, 16.47], [-2.638, 6.815, 16.467], [-0.516, 8.422, 16.479], [-2.666, 3.86, 16.496], [1.653, 6.882, 16.495], [-0.481, 2.319, 16.539], [-0.488, 0.785, 18.547], [-0.487, 3.855, 18.547], [-2.654, 5.374, 18.545], [1.663, 5.386, 18.546], [-0.506, 6.91, 18.536], [-2.65, 8.434, 18.52], [1.659, 8.435, 18.576], [-0.507, 9.961, 18.543], [-0.49, 2.329, 20.607], [-0.499, 5.39, 20.608], [-2.651, 6.917, 20.615], [1.658, 6.907, 20.616], [-0.503, 8.435, 20.606], [1.668, 3.846, 20.613], [-2.66, 3.861, 20.608], [-0.494, 11.492, 20.613], [-0.499, 3.85, 22.675], [-0.503, 6.914, 22.7], [-2.647, 8.439, 22.678], [1.656, 8.451, 22.677], [-0.494, 9.977, 22.676], [1.656, 5.376, 22.67], [-2.647, 5.389, 22.682], [-0.49, 0.801, 22.645]]}, "structure_relaxed_in_r2scan": {"lattice_angstrom": [[4.324, 6.115, 0.0], [-4.324, 6.115, 0.0], [-1.003, -4.528, 41.088]], "species": ["V", "V", "V", "V", "V", "V", "V", "V", "V", "V", "V", "V", "Zn", "V", "V", "V", "Te", "Te", "Zn", "Te", "Te", "Te", "Zn", "Zn", "Te", "Zn", "Zn", "Te", "Te", "Te", "Zn", "Zn", "Te", "Te", "Zn", "Zn", "Te", "Te", "Zn", "Zn", "Te", "Te", "Zn", "Zn", "Te", "Te", "Zn", "Zn", "Te", "Te", "Zn", "Zn", "Te", "Zn", "Zn", "Te", "Zn", "Zn", "Te", "Te", "Te", "Zn", "Te", "Te", "V", "V", "V", "Zn", "V", "V", "V", "V", "V", "V", "V", "V", "V", "V", "V", "V", "V", "V", "V", "V", "V", "V", "V", "V", "V", "V", "V", "V", "V", "V", "V", "V", "V", "V", "V", "V", "V", "V", "V", "V"], "cartesian_positions_angstrom": [[-1.665, 5.348, -16.552], [0.508, 6.907, -16.479], [0.512, 3.786, -16.463], [2.652, 5.344, -16.52], [0.486, 0.821, -16.433], [2.668, 8.411, -16.474], [0.478, 9.866, -16.417], [-1.652, 8.397, -16.456], [0.458, 5.356, -14.639], [-1.636, 3.951, -14.545], [2.645, 7.009, -14.533], [-1.634, 6.756, -14.504], [0.41, 11.462, -14.383], [2.641, 3.66, -14.486], [0.464, 8.331, -14.304], [0.478, 2.35, -14.303], [2.116, 5.37, -12.549], [2.592, 8.615, -12.346], [-0.839, 5.321, -12.316], [-1.718, 8.142, -12.256], [0.097, 10.857, -9.836], [-0.051, 4.664, -9.73], [2.265, 3.292, -9.621], [-2.199, 3.23, -9.392], [-2.175, 7.694, -7.601], [0.049, 12.166, -7.598], [-0.039, 6.156, -7.542], [2.183, 7.573, -7.52], [0.0, 10.701, -5.405], [0.0, 4.586, -5.405], [2.162, 3.057, -5.405], [-2.162, 3.057, -5.405], [-2.162, 7.643, -3.243], [2.162, 7.643, -3.243], [-4.324, 6.115, -3.243], [0.0, 6.115, -3.243], [0.0, 10.701, -1.081], [0.0, 4.586, -1.081], [-2.162, 9.172, -1.081], [-2.162, 3.057, -1.081], [-2.162, 7.643, 1.081], [2.162, 7.643, 1.081], [-4.324, 6.115, 1.081], [0.0, 6.115, 1.081], [0.0, 10.701, 3.243], [0.0, 4.586, 3.243], [-2.162, 9.172, 3.243], [-2.162, 3.057, 3.243], [-2.162, 7.643, 5.405], [2.162, 7.643, 5.405], [-4.324, 6.115, 5.405], [0.0, 6.115, 5.405], [-0.017, 10.628, 7.521], [-2.119, 3.093, 7.552], [-2.207, 9.104, 7.605], [0.018, 4.635, 7.606], [0.043, 0.188, 9.376], [-0.094, 6.341, 9.638], [2.217, 7.721, 9.748], [-2.248, 7.797, 9.849], [-0.436, 5.086, 12.292], [-1.322, 2.27, 12.348], [3.887, 5.559, 12.377], [0.053, 8.447, 12.576], [1.686, 5.412, 14.336], [-2.626, 5.278, 14.342], [-0.472, 6.727, 14.505], [-2.571, 8.397, 14.424], [-0.485, 10.071, 14.58], [-0.525, 3.692, 14.555], [-0.526, 0.887, 14.566], [1.706, 8.399, 14.671], [-0.507, 5.351, 16.483], [-0.507, 11.477, 16.516], [1.676, 3.891, 16.454], [-2.639, 6.816, 16.469], [-0.489, 8.404, 16.552], [-2.671, 3.856, 16.5], [1.654, 6.849, 16.511], [-0.493, 2.297, 16.584], [-0.48, 0.781, 18.511], [-0.477, 3.824, 18.537], [-2.66, 5.338, 18.529], [1.64, 5.393, 18.533], [-0.533, 6.903, 18.507], [-2.639, 8.424, 18.461], [1.64, 8.417, 18.575], [-0.527, 9.958, 18.551], [-0.499, 2.317, 20.562], [-0.508, 5.389, 20.538], [-2.657, 6.911, 20.561], [1.658, 6.92, 20.557], [-0.504, 8.451, 20.559], [1.668, 3.85, 20.578], [-2.653, 3.86, 20.569], [-0.508, 11.493, 20.552], [-0.486, 3.843, 22.586], [-0.524, 6.928, 22.659], [-2.631, 8.45, 22.599], [1.637, 8.453, 22.613], [-0.499, 10.016, 22.593], [1.635, 5.411, 22.574], [-2.631, 5.394, 22.579], [-0.479, 0.813, 22.542]]}}, {"contact_face": "(100)", "contact_strains_percent": [2.5, -3.3], "area_angstrom2": 52.9, "formula": "Te27V49Zn23", "electron_barrier_eV": 0.88, "hole_barrier_eV": 1.08, "interface_energy_J_per_m2": 0.91, "rough_electron_barriers_at_the_semiconductors_upper_and_lower_faces_from_the_field_in_its_middle_eV": [0.66, 1.09], "k_mesh": [4, 4, 1], "largest_force_eV_per_angstrom": 0.107, "relaxation_settled": true, "thickest_mixed_layer_angstrom": 0.0, "contact_atoms": 49, "contact_atoms_over_3.6_angstrom_from_the_semiconductors": 25, "structure_from_the_learned_potential": {"lattice_angstrom": [[0.0, 6.115, 0.0], [-8.647, 0.0, 0.0], [-0.794, 2.037, 38.823]], "species": ["V", "V", "V", "V", "V", "V", "V", "V", "V", "V", "V", "V", "V", "V", "V", "V", "Te", "Te", "Zn", "Zn", "Te", "Te", "Zn", "Te", "Te", "Zn", "Te", "Zn", "Zn", "Te", "Te", "Te", "Zn", "Zn", "Te", "Te", "Zn", "Zn", "Te", "Te", "Zn", "Zn", "Te", "Te", "Zn", "Zn", "Te", "Te", "Zn", "Zn", "Te", "Te", "Zn", "Zn", "Te", "Zn", "Zn", "Te", "Zn", "Zn", "Te", "Te", "Te", "Te", "Te", "V", "V", "Zn", "V", "V", "V", "V", "V", "V", "V", "V", "V", "V", "V", "V", "V", "V", "V", "V", "V", "V", "V", "V", "V", "V", "V", "V", "V", "V", "V", "V", "V", "V", "V"], "cartesian_positions_angstrom": [[-6.321, 0.839, -17.098], [-6.344, 3.925, -17.048], [-3.43, 0.864, -17.027], [-0.539, 0.887, -16.976], [-3.437, 3.934, -17.02], [-0.576, 3.969, -16.986], [-4.949, 2.341, -15.612], [-7.71, 2.382, -15.591], [-4.899, 5.468, -15.585], [-7.723, 5.533, -15.496], [-1.98, 2.366, -15.493], [-1.994, 5.546, -15.407], [-6.204, 0.744, -14.123], [-3.402, 0.965, -14.112], [-0.485, 1.127, -13.914], [-6.331, 3.903, -13.979], [-0.426, 3.932, -13.842], [-3.625, 3.851, -13.864], [-7.422, 5.484, -12.085], [-4.811, 5.82, -12.069], [-6.854, 2.083, -11.914], [-2.199, 1.046, -11.717], [-2.163, 3.027, -9.887], [-8.635, 4.655, -9.783], [-4.357, 4.559, -9.736], [-6.534, 3.126, -9.431], [-2.16, 1.588, -7.609], [-0.048, 6.117, -7.561], [-4.264, 6.105, -7.566], [-6.481, 1.442, -7.492], [-4.324, 4.586, -5.405], [0.0, 4.586, -5.405], [-2.162, 3.057, -5.405], [-6.486, 3.057, -5.405], [-2.162, 1.529, -3.243], [-6.486, 1.529, -3.243], [0.0, 0.0, -3.243], [-4.324, 0.0, -3.243], [0.0, 4.586, -1.081], [-4.324, 4.586, -1.081], [-6.486, 3.057, -1.081], [-2.162, 3.057, -1.081], [-6.486, 1.529, 1.081], [-2.162, 1.529, 1.081], [-4.324, 0.0, 1.081], [0.0, 0.0, 1.081], [-4.324, 4.586, 3.243], [0.0, 4.586, 3.243], [-2.162, 3.057, 3.243], [-6.486, 3.057, 3.243], [-2.162, 1.529, 5.405], [-6.486, 1.529, 5.405], [0.0, 0.0, 5.405], [-4.324, 0.0, 5.405], [-8.636, 4.511, 7.445], [-2.174, 3.027, 7.577], [-6.464, 3.01, 7.606], [-4.33, 4.576, 7.627], [-0.004, 0.202, 9.284], [-4.316, 0.225, 9.576], [-2.106, 1.597, 9.843], [-6.54, 1.585, 9.934], [-8.548, 4.42, 11.235], [-4.243, 5.928, 12.522], [-4.277, 2.893, 12.603], [-7.048, 2.759, 12.729], [-1.44, 6.038, 12.793], [-1.334, 2.746, 12.783], [-7.063, 6.032, 12.816], [-8.559, 4.453, 14.156], [-8.517, 1.285, 14.182], [-5.743, 4.424, 14.227], [-2.789, 4.467, 14.272], [-5.691, 1.342, 14.279], [-2.823, 1.334, 14.306], [-1.345, 2.899, 15.697], [-7.148, 2.885, 15.696], [-4.24, 2.899, 15.728], [-1.353, 5.935, 15.71], [-7.141, 5.921, 15.728], [-4.253, 5.931, 15.766], [-5.674, 1.353, 17.253], [-2.8, 1.37, 17.254], [-8.578, 1.363, 17.231], [-5.677, 4.409, 17.244], [-2.803, 4.413, 17.251], [-8.585, 4.402, 17.231], [-7.131, 5.943, 18.742], [-4.232, 5.947, 18.778], [-1.366, 5.956, 18.766], [-7.127, 2.885, 18.733], [-4.23, 2.891, 18.775], [-1.364, 2.896, 18.769], [-8.582, 4.438, 20.254], [-5.672, 4.427, 20.238], [-2.791, 4.444, 20.3], [-8.578, 1.371, 20.272], [-5.67, 1.349, 20.247], [-2.79, 1.368, 20.318]]}, "structure_relaxed_in_r2scan": {"lattice_angstrom": [[0.0, 6.115, 0.0], [-8.647, 0.0, 0.0], [-0.733, 2.032, 38.841]], "species": ["V", "V", "V", "V", "V", "V", "V", "V", "V", "V", "V", "V", "V", "V", "V", "V", "Te", "Te", "Zn", "Zn", "Te", "Te", "Zn", "Te", "Te", "Zn", "Te", "Zn", "Zn", "Te", "Te", "Te", "Zn", "Zn", "Te", "Te", "Zn", "Zn", "Te", "Te", "Zn", "Zn", "Te", "Te", "Zn", "Zn", "Te", "Te", "Zn", "Zn", "Te", "Te", "Zn", "Zn", "Te", "Zn", "Zn", "Te", "Zn", "Zn", "Te", "Te", "Te", "Te", "Te", "V", "V", "Zn", "V", "V", "V", "V", "V", "V", "V", "V", "V", "V", "V", "V", "V", "V", "V", "V", "V", "V", "V", "V", "V", "V", "V", "V", "V", "V", "V", "V", "V", "V", "V"], "cartesian_positions_angstrom": [[-6.358, 0.821, -17.112], [-6.37, 3.897, -17.005], [-3.502, 0.82, -16.992], [-0.58, 0.842, -17.007], [-3.46, 3.929, -16.964], [-0.615, 3.927, -16.985], [-4.966, 2.346, -15.585], [-7.738, 2.359, -15.605], [-4.934, 5.478, -15.488], [-7.739, 5.482, -15.513], [-2.007, 2.352, -15.479], [-2.006, 5.534, -15.395], [-6.347, 0.843, -14.25], [-3.341, 1.017, -14.072], [-0.626, 1.048, -13.947], [-6.356, 3.864, -14.056], [-0.436, 3.879, -13.82], [-3.636, 3.834, -13.795], [-7.428, 5.434, -12.114], [-4.922, 5.832, -12.164], [-6.682, 2.05, -11.853], [-2.169, 1.03, -11.664], [-2.152, 3.047, -9.909], [-8.604, 4.632, -9.772], [-4.344, 4.603, -9.773], [-6.487, 3.148, -9.395], [-2.15, 1.6, -7.607], [-0.047, 6.127, -7.583], [-4.239, 6.106, -7.591], [-6.464, 1.437, -7.476], [-4.324, 4.586, -5.405], [0.0, 4.586, -5.405], [-2.162, 3.057, -5.405], [-6.486, 3.057, -5.405], [-2.162, 1.529, -3.243], [-6.486, 1.529, -3.243], [0.0, 0.0, -3.243], [-4.324, 0.0, -3.243], [0.0, 4.586, -1.081], [-4.324, 4.586, -1.081], [-6.486, 3.057, -1.081], [-2.162, 3.057, -1.081], [-6.486, 1.529, 1.081], [-2.162, 1.529, 1.081], [-4.324, 0.0, 1.081], [0.0, 0.0, 1.081], [-4.324, 4.586, 3.243], [0.0, 4.586, 3.243], [-2.162, 3.057, 3.243], [-6.486, 3.057, 3.243], [-2.162, 1.529, 5.405], [-6.486, 1.529, 5.405], [0.0, 0.0, 5.405], [-4.324, 0.0, 5.405], [-8.628, 4.531, 7.454], [-2.177, 3.056, 7.565], [-6.452, 3.025, 7.621], [-4.326, 4.602, 7.629], [0.003, 0.228, 9.304], [-4.288, 0.235, 9.603], [-2.101, 1.634, 9.774], [-6.514, 1.597, 9.906], [-8.51, 4.433, 11.286], [-4.178, 5.93, 12.557], [-4.247, 2.891, 12.66], [-7.002, 2.729, 12.742], [-1.398, 6.006, 12.878], [-1.318, 2.727, 12.775], [-7.031, 6.025, 12.9], [-8.524, 4.448, 14.16], [-8.476, 1.285, 14.206], [-5.714, 4.415, 14.26], [-2.776, 4.46, 14.35], [-5.645, 1.331, 14.303], [-2.791, 1.332, 14.37], [-1.324, 2.887, 15.762], [-7.176, 2.853, 15.712], [-4.231, 2.876, 15.788], [-1.342, 5.909, 15.778], [-7.137, 5.884, 15.753], [-4.24, 5.907, 15.881], [-5.738, 1.306, 17.283], [-2.839, 1.332, 17.32], [-8.613, 1.312, 17.229], [-5.736, 4.364, 17.268], [-2.842, 4.393, 17.321], [-8.628, 4.372, 17.216], [-7.176, 5.887, 18.721], [-4.307, 5.914, 18.864], [-1.426, 5.922, 18.799], [-7.185, 2.843, 18.73], [-4.286, 2.851, 18.864], [-1.435, 2.862, 18.808], [-8.614, 4.379, 20.281], [-5.688, 4.379, 20.298], [-2.82, 4.399, 20.378], [-8.612, 1.333, 20.278], [-5.676, 1.32, 20.299], [-2.812, 1.349, 20.401]]}}, {"contact_face": "(110)", "contact_strains_percent": [-3.3, -3.3], "area_angstrom2": 52.9, "formula": "Te29V55Zn24", "electron_barrier_eV": 0.57, "hole_barrier_eV": 1.38, "interface_energy_J_per_m2": 0.98, "k_mesh": [4, 4, 1], "largest_force_eV_per_angstrom": 0.079, "relaxation_settled": true, "thickest_mixed_layer_angstrom": 0.0, "contact_atoms": 55, "contact_atoms_over_3.6_angstrom_from_the_semiconductors": 36, "structure_from_the_learned_potential": {"lattice_angstrom": [[4.324, 6.115, 0.0], [-4.324, 6.115, 0.0], [-1.467, 1.548, 43.183]], "species": ["V", "V", "V", "V", "V", "V", "V", "V", "V", "V", "V", "V", "V", "V", "V", "V", "V", "V", "Te", "Te", "Te", "Zn", "Te", "Te", "Te", "Zn", "Zn", "Zn", "Zn", "Te", "Te", "Te", "Te", "Zn", "Zn", "Te", "Te", "Zn", "Zn", "Te", "Te", "Zn", "Zn", "Te", "Te", "Zn", "Zn", "Te", "Te", "Zn", "Zn", "Te", "Te", "Zn", "Zn", "Te", "Te", "Zn", "Zn", "Zn", "Te", "Zn", "Te", "Zn", "Zn", "Te", "Te", "Te", "Zn", "Te", "Te", "V", "V", "V", "V", "V", "V", "V", "V", "V", "V", "V", "V", "V", "V", "V", "V", "V", "V", "V", "V", "V", "V", "V", "V", "V", "V", "V", "V", "V", "V", "V", "V", "V", "V", "V", "V", "V"], "cartesian_positions_angstrom": [[2.457, 6.456, -19.85], [-3.788, 5.764, -19.82], [1.005, 4.38, -19.816], [-1.401, 5.067, -19.788], [0.048, 7.127, -19.77], [-0.912, 9.817, -19.771], [-2.348, 7.8, -19.76], [1.485, 9.154, -19.758], [-0.43, 2.367, -19.752], [2.863, 5.172, -17.741], [0.549, 5.675, -17.698], [0.138, 0.952, -17.605], [-1.802, 6.421, -17.614], [2.053, 7.82, -17.561], [0.899, 10.5, -17.57], [1.46, 3.046, -17.51], [-0.956, 3.744, -17.487], [-0.434, 8.475, -17.467], [0.638, 7.003, -15.43], [-1.083, 10.242, -15.426], [-0.436, 2.197, -15.358], [-2.127, 7.718, -15.374], [-2.195, 5.012, -15.306], [-2.165, 7.749, -12.136], [2.153, 7.815, -11.985], [-0.017, 0.428, -11.388], [0.003, 6.549, -11.374], [-2.161, 9.173, -9.83], [2.163, 9.164, -9.731], [0.001, 10.699, -9.709], [-0.003, 4.582, -9.706], [-2.162, 7.665, -7.621], [2.162, 7.651, -7.563], [0.002, 12.241, -7.533], [0.001, 6.127, -7.532], [0.0, 10.701, -5.405], [0.0, 4.586, -5.405], [2.162, 3.057, -5.405], [-2.162, 3.057, -5.405], [-2.162, 7.643, -3.243], [2.162, 7.643, -3.243], [-4.324, 6.115, -3.243], [0.0, 6.115, -3.243], [0.0, 10.701, -1.081], [0.0, 4.586, -1.081], [-2.162, 9.172, -1.081], [-2.162, 3.057, -1.081], [-2.162, 7.643, 1.081], [2.162, 7.643, 1.081], [-4.324, 6.115, 1.081], [0.0, 6.115, 1.081], [0.0, 10.701, 3.243], [0.0, 4.586, 3.243], [-2.162, 9.172, 3.243], [-2.162, 3.057, 3.243], [-2.162, 7.643, 5.405], [2.162, 7.643, 5.405], [-4.324, 6.115, 5.405], [0.0, 6.115, 5.405], [-2.137, 3.077, 7.519], [-0.004, 10.643, 7.531], [2.137, 3.058, 7.549], [0.008, 4.607, 7.61], [-0.015, 0.133, 9.448], [0.074, 6.189, 9.721], [2.217, 7.75, 9.719], [-2.158, 7.654, 9.752], [-0.207, 4.732, 12.169], [-2.692, 8.328, 12.275], [3.853, 5.947, 12.284], [0.3, 8.913, 12.464], [-1.439, 2.32, 12.487], [1.921, 5.288, 14.337], [-1.904, 3.943, 14.406], [0.494, 3.255, 14.445], [-2.896, 6.653, 14.442], [-0.496, 6.034, 14.511], [-0.017, 10.691, 14.52], [-1.412, 8.637, 14.577], [3.39, 7.326, 14.59], [1.095, 7.921, 14.723], [-2.377, 5.266, 16.646], [2.399, 3.923, 16.664], [0.019, 4.593, 16.663], [3.872, 5.953, 16.686], [0.986, 1.875, 16.7], [-0.948, 7.307, 16.731], [0.49, 9.356, 16.736], [-1.406, 2.591, 16.74], [1.461, 6.588, 16.756], [0.498, 3.233, 18.926], [3.392, 7.304, 18.938], [-2.86, 6.622, 18.93], [1.943, 5.267, 18.926], [0.02, 10.706, 18.928], [-1.903, 3.918, 18.935], [-1.43, 8.666, 18.939], [0.982, 7.994, 18.955], [-0.464, 5.942, 18.928], [0.985, 1.869, 21.167], [3.867, 5.946, 21.169], [-2.38, 5.267, 21.171], [2.419, 3.907, 21.176], [0.5, 9.348, 21.175], [-1.415, 2.557, 21.162], [-0.946, 7.309, 21.154], [1.465, 6.619, 21.148], [0.02, 4.587, 21.176]]}, "structure_relaxed_in_r2scan": {"lattice_angstrom": [[4.324, 6.115, 0.0], [-4.324, 6.115, 0.0], [-1.466, 1.571, 43.206]], "species": ["V", "V", "V", "V", "V", "V", "V", "V", "V", "V", "V", "V", "V", "V", "V", "V", "V", "V", "Te", "Te", "Te", "Zn", "Te", "Te", "Te", "Zn", "Zn", "Zn", "Zn", "Te", "Te", "Te", "Te", "Zn", "Zn", "Te", "Te", "Zn", "Zn", "Te", "Te", "Zn", "Zn", "Te", "Te", "Zn", "Zn", "Te", "Te", "Zn", "Zn", "Te", "Te", "Zn", "Zn", "Te", "Te", "Zn", "Zn", "Zn", "Te", "Zn", "Te", "Zn", "Zn", "Te", "Te", "Te", "Zn", "Te", "Te", "V", "V", "V", "V", "V", "V", "V", "V", "V", "V", "V", "V", "V", "V", "V", "V", "V", "V", "V", "V", "V", "V", "V", "V", "V", "V", "V", "V", "V", "V", "V", "V", "V", "V", "V", "V", "V"], "cartesian_positions_angstrom": [[2.43, 6.478, -19.941], [-3.782, 5.715, -19.879], [0.956, 4.368, -19.85], [-1.381, 5.057, -19.833], [0.021, 7.107, -19.817], [-0.938, 9.818, -19.894], [-2.365, 7.774, -19.841], [1.478, 9.131, -19.8], [-0.426, 2.337, -19.799], [2.831, 5.151, -18.024], [0.532, 5.718, -17.58], [0.1, 0.897, -17.631], [-1.811, 6.413, -17.741], [2.013, 7.821, -17.576], [0.919, 10.442, -17.64], [1.429, 2.966, -17.59], [-0.926, 3.7, -17.584], [-0.455, 8.468, -17.583], [0.632, 7.256, -15.366], [-1.204, 10.377, -15.642], [-0.37, 2.205, -15.398], [-2.079, 7.715, -15.488], [-2.092, 4.985, -15.428], [-2.149, 7.756, -12.081], [2.175, 7.8, -11.955], [0.01, 0.426, -11.346], [0.014, 6.539, -11.349], [-2.155, 9.15, -9.826], [2.173, 9.146, -9.729], [0.008, 10.683, -9.679], [0.008, 4.571, -9.678], [-2.16, 7.664, -7.596], [2.166, 7.65, -7.547], [0.005, 12.238, -7.537], [0.0, 6.125, -7.536], [0.0, 10.701, -5.405], [0.0, 4.586, -5.405], [2.162, 3.057, -5.405], [-2.162, 3.057, -5.405], [-2.162, 7.643, -3.243], [2.162, 7.643, -3.243], [-4.324, 6.115, -3.243], [0.0, 6.115, -3.243], [0.0, 10.701, -1.081], [0.0, 4.586, -1.081], [-2.162, 9.172, -1.081], [-2.162, 3.057, -1.081], [-2.162, 7.643, 1.081], [2.162, 7.643, 1.081], [-4.324, 6.115, 1.081], [0.0, 6.115, 1.081], [0.0, 10.701, 3.243], [0.0, 4.586, 3.243], [-2.162, 9.172, 3.243], [-2.162, 3.057, 3.243], [-2.162, 7.643, 5.405], [2.162, 7.643, 5.405], [-4.324, 6.115, 5.405], [0.0, 6.115, 5.405], [-2.136, 3.059, 7.555], [0.002, 10.643, 7.515], [2.131, 3.055, 7.573], [0.002, 4.616, 7.6], [0.005, 0.156, 9.425], [0.055, 6.198, 9.739], [2.217, 7.729, 9.728], [-2.158, 7.683, 9.759], [-0.205, 4.687, 12.152], [-2.756, 8.44, 12.294], [3.944, 5.94, 12.296], [0.293, 8.899, 12.446], [-1.435, 2.246, 12.566], [1.919, 5.23, 14.277], [-1.916, 3.923, 14.392], [0.466, 3.244, 14.486], [-2.891, 6.693, 14.4], [-0.491, 6.019, 14.491], [0.023, 10.685, 14.545], [-1.43, 8.646, 14.553], [3.377, 7.285, 14.605], [1.075, 7.876, 14.698], [-2.374, 5.273, 16.623], [2.392, 3.929, 16.641], [0.014, 4.61, 16.661], [3.884, 5.949, 16.672], [0.987, 1.89, 16.696], [-0.968, 7.316, 16.692], [0.493, 9.345, 16.751], [-1.406, 2.589, 16.74], [1.457, 6.592, 16.724], [0.502, 3.245, 18.903], [3.4, 7.307, 18.907], [-2.865, 6.621, 18.909], [1.932, 5.289, 18.879], [0.025, 10.699, 18.91], [-1.897, 3.908, 18.918], [-1.44, 8.692, 18.9], [0.977, 8.001, 18.94], [-0.486, 5.968, 18.879], [0.974, 1.877, 21.158], [3.872, 5.937, 21.123], [-2.362, 5.268, 21.165], [2.4, 3.932, 21.145], [0.488, 9.346, 21.19], [-1.415, 2.525, 21.147], [-0.964, 7.318, 21.12], [1.446, 6.634, 21.1], [0.011, 4.591, 21.133]]}}, {"contact_face": "(110)", "contact_strains_percent": [-3.3, -3.3], "area_angstrom2": 52.9, "formula": "Te28V54Zn25", "electron_barrier_eV": 0.7, "hole_barrier_eV": 1.26, "interface_energy_J_per_m2": 1.02, "rough_electron_barriers_at_the_semiconductors_upper_and_lower_faces_from_the_field_in_its_middle_eV": [0.86, 0.54], "k_mesh": [4, 4, 1], "largest_force_eV_per_angstrom": 0.115, "relaxation_settled": true, "thickest_mixed_layer_angstrom": 0.0, "contact_atoms": 54, "contact_atoms_over_3.6_angstrom_from_the_semiconductors": 36, "structure_from_the_learned_potential": {"lattice_angstrom": [[4.324, 6.115, 0.0], [-4.324, 6.115, 0.0], [1.33, -1.808, 42.364]], "species": ["V", "V", "V", "V", "V", "V", "V", "V", "V", "V", "V", "V", "V", "V", "V", "V", "V", "V", "Te", "Te", "Zn", "Zn", "Te", "Zn", "Te", "Te", "Zn", "Te", "Te", "Zn", "Zn", "Te", "Te", "Zn", "Zn", "Te", "Te", "Zn", "Zn", "Te", "Te", "Zn", "Zn", "Te", "Te", "Zn", "Zn", "Te", "Te", "Zn", "Zn", "Te", "Te", "Zn", "Zn", "Te", "Te", "Zn", "Zn", "Te", "Zn", "Zn", "Te", "Zn", "Zn", "Te", "Te", "Te", "Zn", "Te", "Te", "V", "V", "V", "V", "V", "V", "V", "V", "V", "V", "V", "V", "V", "V", "V", "V", "V", "V", "V", "V", "V", "V", "V", "V", "V", "V", "V", "V", "V", "V", "V", "V", "V", "V", "V", "V"], "cartesian_positions_angstrom": [[-0.0, 8.411, -18.898], [-2.877, 4.346, -18.878], [2.877, 4.345, -18.881], [1.419, 2.303, -18.878], [-1.419, 2.302, -18.876], [1.433, 6.365, -18.861], [-1.432, 6.366, -18.858], [-0.001, 0.259, -18.854], [0.0, 4.346, -18.816], [1.469, 8.419, -16.803], [-1.475, 8.422, -16.801], [0.0, 10.49, -16.708], [-2.829, 6.379, -16.69], [2.826, 6.375, -16.686], [-0.004, 2.289, -16.642], [-1.446, 4.345, -16.621], [1.443, 4.343, -16.622], [0.0, 6.353, -16.555], [-0.002, 8.612, -14.629], [0.0, 12.054, -14.483], [-2.744, 8.376, -14.482], [-1.588, 2.259, -14.483], [-0.003, 4.699, -14.273], [-0.001, 6.169, -11.885], [2.193, 7.679, -11.872], [-2.196, 7.682, -11.872], [-0.001, 0.105, -11.631], [-0.004, 4.617, -9.758], [-0.005, 10.644, -9.695], [-2.136, 3.076, -9.688], [2.129, 3.077, -9.686], [-2.172, 7.637, -7.573], [2.166, 7.637, -7.574], [-0.002, 12.222, -7.539], [-0.001, 6.117, -7.544], [0.0, 10.701, -5.405], [0.0, 4.586, -5.405], [2.162, 3.057, -5.405], [-2.162, 3.057, -5.405], [-2.162, 7.643, -3.243], [2.162, 7.643, -3.243], [-4.324, 6.115, -3.243], [0.0, 6.115, -3.243], [0.0, 10.701, -1.081], [0.0, 4.586, -1.081], [-2.162, 9.172, -1.081], [-2.162, 3.057, -1.081], [-2.162, 7.643, 1.081], [2.162, 7.643, 1.081], [-4.324, 6.115, 1.081], [0.0, 6.115, 1.081], [0.0, 10.701, 3.243], [0.0, 4.586, 3.243], [-2.162, 9.172, 3.243], [-2.162, 3.057, 3.243], [-2.162, 7.643, 5.405], [2.162, 7.643, 5.405], [-4.324, 6.115, 5.405], [0.0, 6.115, 5.405], [-0.01, 4.568, 7.556], [2.171, 3.087, 7.553], [2.17, 9.14, 7.547], [0.022, 10.695, 7.597], [0.044, 6.409, 9.392], [4.259, 6.2, 9.667], [2.175, 7.761, 9.74], [-2.181, 7.706, 9.78], [0.009, 10.852, 12.273], [-1.794, 8.539, 12.355], [0.107, 6.354, 12.5], [-0.285, 2.653, 12.561], [-0.092, 8.643, 14.454], [-0.145, 0.455, 14.476], [2.756, 4.535, 14.522], [-1.591, 6.624, 14.594], [-2.971, 4.58, 14.612], [-0.16, 4.575, 14.605], [1.325, 2.519, 14.699], [1.41, 6.584, 14.759], [-1.65, 2.524, 14.766], [-0.122, 10.678, 16.743], [-1.53, 8.645, 16.77], [-3.006, 6.598, 16.784], [-0.125, 6.603, 16.781], [1.328, 4.557, 16.811], [-0.12, 2.522, 16.813], [-1.55, 4.574, 16.824], [1.292, 8.648, 16.829], [2.799, 6.586, 16.832], [-0.113, 8.642, 19.021], [-1.548, 6.606, 19.026], [-2.998, 4.567, 19.018], [2.777, 4.56, 19.021], [1.328, 2.527, 19.026], [-0.109, 0.486, 19.035], [1.324, 6.599, 19.033], [-0.11, 4.566, 19.049], [-1.545, 2.527, 19.046], [-1.555, 8.645, 21.269], [-2.992, 6.603, 21.27], [-0.106, 10.679, 21.262], [1.333, 4.564, 21.271], [-0.104, 2.53, 21.282], [2.77, 6.603, 21.26], [-0.108, 6.604, 21.261], [-1.556, 4.565, 21.267], [1.331, 8.646, 21.251]]}, "structure_relaxed_in_r2scan": {"lattice_angstrom": [[4.324, 6.115, 0.0], [-4.324, 6.115, 0.0], [1.333, -1.798, 42.35]], "species": ["V", "V", "V", "V", "V", "V", "V", "V", "V", "V", "V", "V", "V", "V", "V", "V", "V", "V", "Te", "Te", "Zn", "Zn", "Te", "Zn", "Te", "Te", "Zn", "Te", "Te", "Zn", "Zn", "Te", "Te", "Zn", "Zn", "Te", "Te", "Zn", "Zn", "Te", "Te", "Zn", "Zn", "Te", "Te", "Zn", "Zn", "Te", "Te", "Zn", "Zn", "Te", "Te", "Zn", "Zn", "Te", "Te", "Zn", "Zn", "Te", "Zn", "Zn", "Te", "Zn", "Zn", "Te", "Te", "Te", "Zn", "Te", "Te", "V", "V", "V", "V", "V", "V", "V", "V", "V", "V", "V", "V", "V", "V", "V", "V", "V", "V", "V", "V", "V", "V", "V", "V", "V", "V", "V", "V", "V", "V", "V", "V", "V", "V", "V", "V"], "cartesian_positions_angstrom": [[-0.002, 8.405, -18.928], [-2.893, 4.33, -18.87], [2.896, 4.333, -18.888], [1.41, 2.3, -18.872], [-1.416, 2.299, -18.871], [1.417, 6.356, -18.856], [-1.419, 6.358, -18.85], [0.0, 0.251, -18.863], [-0.004, 4.339, -18.801], [1.47, 8.41, -16.834], [-1.468, 8.418, -16.835], [0.004, 10.477, -16.676], [-2.812, 6.39, -16.721], [2.813, 6.38, -16.72], [-0.007, 2.262, -16.609], [-1.442, 4.325, -16.612], [1.434, 4.325, -16.622], [-0.0, 6.354, -16.496], [-0.002, 8.582, -14.638], [-0.002, 12.108, -14.511], [-2.709, 8.387, -14.518], [-1.62, 2.269, -14.513], [-0.001, 4.646, -14.228], [-0.001, 6.193, -11.907], [2.191, 7.695, -11.87], [-2.192, 7.696, -11.872], [-0.0, 0.142, -11.599], [-0.002, 4.625, -9.758], [-0.001, 10.644, -9.679], [-2.129, 3.07, -9.705], [2.126, 3.07, -9.706], [-2.168, 7.643, -7.564], [2.166, 7.643, -7.563], [-0.001, 12.226, -7.552], [-0.001, 6.114, -7.567], [0.0, 10.701, -5.405], [0.0, 4.586, -5.405], [2.162, 3.057, -5.405], [-2.162, 3.057, -5.405], [-2.162, 7.643, -3.243], [2.162, 7.643, -3.243], [-4.324, 6.115, -3.243], [0.0, 6.115, -3.243], [0.0, 10.701, -1.081], [0.0, 4.586, -1.081], [-2.162, 9.172, -1.081], [-2.162, 3.057, -1.081], [-2.162, 7.643, 1.081], [2.162, 7.643, 1.081], [-4.324, 6.115, 1.081], [0.0, 6.115, 1.081], [0.0, 10.701, 3.243], [0.0, 4.586, 3.243], [-2.162, 9.172, 3.243], [-2.162, 3.057, 3.243], [-2.162, 7.643, 5.405], [2.162, 7.643, 5.405], [-4.324, 6.115, 5.405], [0.0, 6.115, 5.405], [-0.013, 4.564, 7.542], [2.167, 3.078, 7.576], [2.165, 9.129, 7.564], [0.015, 10.693, 7.583], [0.022, 6.408, 9.376], [4.239, 6.197, 9.667], [2.154, 7.756, 9.745], [-2.2, 7.696, 9.782], [-0.01, 10.823, 12.259], [-1.864, 8.489, 12.38], [0.137, 6.38, 12.557], [-0.316, 2.647, 12.596], [-0.132, 8.67, 14.396], [-0.085, 0.46, 14.412], [2.734, 4.554, 14.51], [-1.598, 6.626, 14.649], [-2.962, 4.566, 14.584], [-0.136, 4.568, 14.585], [1.351, 2.524, 14.733], [1.424, 6.639, 14.82], [-1.611, 2.531, 14.84], [-0.112, 10.686, 16.716], [-1.522, 8.657, 16.765], [-3.008, 6.588, 16.772], [-0.105, 6.613, 16.798], [1.319, 4.562, 16.817], [-0.112, 2.522, 16.863], [-1.537, 4.578, 16.82], [1.284, 8.668, 16.828], [2.813, 6.586, 16.828], [-0.108, 8.646, 18.99], [-1.553, 6.612, 18.992], [-2.975, 4.585, 19.005], [2.759, 4.568, 18.992], [1.337, 2.522, 19.029], [-0.111, 0.485, 19.013], [1.335, 6.603, 19.035], [-0.103, 4.575, 19.061], [-1.552, 2.527, 19.049], [-1.539, 8.654, 21.284], [-2.991, 6.607, 21.283], [-0.111, 10.675, 21.234], [1.34, 4.562, 21.278], [-0.119, 2.539, 21.298], [2.781, 6.602, 21.277], [-0.118, 6.606, 21.252], [-1.559, 4.566, 21.278], [1.336, 8.647, 21.238]]}}], "notes_on_the_results": {"notes": ["in cells 2, 3 and 4 the two interfaces together are rich in the semiconductor's anions, as the search could choose among a face's endings and add atoms; a real contact with fewer to draw on could have another barrier", "the search could add or remove atoms at the chemical potentials given, as if from a reservoir, and the interface energy includes what that gained; had the two crystals been their only source, with pure elements left over, the same cells would give 1.27 J/m², or less if those elements reacted in turn", "the calculated gap is 0.2 to 0.4 eV narrower than the measured one"]}, "run_times": ["structure search with the learned potential PET-MAD, 4 runs (99 to 108 atoms): 549 to 827 s each on 16 vCPUs (AMD EPYC).", "r²SCAN relaxation in our DFT code, 4 runs (99 to 108 atoms): 109 to 258 s each on 16 vCPUs (AMD EPYC, Intel Xeon).", "r²SCAN single point in our DFT code (104 atoms): 922 s on 16 vCPUs (Intel Xeon).", "r²SCAN single point in our DFT code, 3 runs (99 to 108 atoms): 142 to 167 s each on 16 vCPUs (AMD EPYC)."]}